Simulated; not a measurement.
{"formula": "Sm2SiO4Se", "space_group": "Pbcm", "property": "lattice thermal conductivity", "of": {"temperature_K": 300}, "method": {"name": "the phonons' Boltzmann equation with three-phonon, four-phonon and isotope scattering, and wave-like tunnelling between branches, on forces from r²SCAN", "program": "Our DFT code, phono3py 4.13 and FourPhonon 1.3, with our own scripts for the force constants", "known_error": "In our test of r²SCAN near 300 K on 44 crystals that are bonded in three dimensions, it lay typically 13% above single crystals' measured values and 50% above polycrystals', and one in ten was off by a factor of 2."}, "notes": ["The crystal is taken as perfectly ordered, and any mixing of its elements on one kind of site, as in a solid solution, would usually lower the conductivity, and greatly if their masses differ widely.", "The conductivity is a mean over directions, for the perfect lattice as it is at 0 K, whether or not that survives to this temperature.", "The force constants were fitted to the forces in 46 randomly displaced supercells, with Born charges found by perturbation theory in our DFT code with r²SCAN.", "The strongest bonds set the cubic forces' share, which says little of a loosely held atom.", "The carriers' medians are weighted by the heat that each mode carries, and that of the free path needn't be the product of the other two. These medians follow whichever modes still carry the heat, so more scattering can raise them.", "Branches are counted from the lowest at each wavevector.", "The phonons' mesh has 147 wavevectors, and a listed mode's share of the heat is that of all its equivalent wavevectors together. The modes nearest Γ also stand for the longer waves that the mesh misses, so their shares, and those of the lowest frequencies, depend on the mesh.", "Tunnelling between branches is in the conductivity, and is left out of the shares of the heat and of the medians.", "The 4f levels of Sm, which scatter phonons and hold heat in a real crystal, are left out.", "An element's sites are numbered in the order in which the structure lists them.", "Wavevectors q are in the reciprocal axes of the conventional cell.", "Our tests of these vibrations against measurement had no crystal with a partly filled 4f shell in the core.", "The remaining notes are on the crystal's structure and ground state.", "Sm is calculated as trivalent, with its 4f electrons held in the core, so their moment and levels are left out. Its PAW file is pslibrary's, regenerated with an added f projector that was set by agreement with VASP.", "Sm's empty 4f level may really lie below the conduction band, and narrow the gap.", "The gap in r²SCAN is usually too narrow, unless a real 4f level lies inside it."], "structure": {"cell": {"a": 6.123, "b": 7.093, "c": 10.937}, "sites": [["Sm", "4c", 0.1079, 0.25, 0], ["Sm", "4d", 0.3705, 0.5332, 0.25], ["Si", "4c", 0.612, 0.25, 0], ["O", "8e", 0.2285, 0.573, 0.0323], ["O", "8e", 0.449, 0.2362, 0.6185], ["Se", "4d", 0.0773, 0.8842, 0.25]], "relaxed_in": "r²SCAN", "starting_structure": "a calculated one from the Materials Project"}, "values": {"conductivity_W_per_m_K": 2.7, "conductivity_by_axis_W_per_m_K": {"a": 2.5, "b": 3.6, "c": 2.2}, "isotopically_pure_conductivity_W_per_m_K": 2.8, "conductivity_in_100_nm_grains_W_per_m_K": 2.1, "conductivity_by_axis_within_one_100_nm_grain_W_per_m_K": {"a": 1.8, "b": 2.7, "c": 1.8}, "frequency_below_which_heat_is_carried_in_100_nm_grains_cm-1": {"50%": 73, "90%": 316}, "percent_of_heat_by_the_lowest_three_branches_in_100_nm_grains": 41, "lattice_thermal_diffusivity_mm2_per_s": 1.3, "isochoric_heat_capacity_MJ_per_m3_K": 2.11, "heat_carriers": {"median_free_path_nm": 15, "median_speed_km_per_s": 2.2, "median_lifetime_ps": 7.4, "percent_of_heat_capacity_that_carries_half_the_heat": 1.0}, "frequency_below_which_heat_is_carried_cm-1": {"50%": 53, "90%": 245}, "percent_of_heat_by_frequency_cm-1": {"0 to 50": 47, "50 to 100": 25, "100 to 150": 11, "150 to 200": 6, "200 to 250": 1, "250 to 300": 2, "300 to 350": 2, "350 to 400": 1, "400 to 450": 1, "over 450": 4}, "percent_of_heat_by_branch": {"1": 19, "2": 21, "3": 15, "4": 2, "5": 2, "6": 2, "7 to 96": 39}, "modes_that_carry_the_most_heat": [{"branch": 3, "at": "q = (0, 1/7, 0)", "equivalent_wavevectors": 2, "frequency_cm-1": 37, "speed_km_per_s": 5.3, "lifetime_ps": 30, "percent_of_heat": 5.4}, {"branch": 3, "at": "q = (1/7, 0, 0)", "equivalent_wavevectors": 2, "frequency_cm-1": 42, "speed_km_per_s": 4.8, "lifetime_ps": 24, "percent_of_heat": 4.4}, {"branch": 1, "at": "q = (0, 1/7, 0)", "equivalent_wavevectors": 2, "frequency_cm-1": 20, "speed_km_per_s": 2.8, "lifetime_ps": 69, "percent_of_heat": 3.5}, {"branch": 2, "at": "q = (1/7, 1/7, 0)", "equivalent_wavevectors": 4, "frequency_cm-1": 31, "speed_km_per_s": 2.8, "lifetime_ps": 29, "percent_of_heat": 3.1}, {"branch": 2, "at": "q = (0, 0, 1/3)", "equivalent_wavevectors": 2, "frequency_cm-1": 30, "speed_km_per_s": 2.7, "lifetime_ps": 35, "percent_of_heat": 2.9}, {"branch": 2, "at": "q = (0, 1/7, 0)", "equivalent_wavevectors": 2, "frequency_cm-1": 20, "speed_km_per_s": 3.0, "lifetime_ps": 48, "percent_of_heat": 2.8}, {"branch": 2, "at": "q = (1/7, 0, 0)", "equivalent_wavevectors": 2, "frequency_cm-1": 24, "speed_km_per_s": 2.9, "lifetime_ps": 39, "percent_of_heat": 2.6}, {"branch": 2, "at": "q = (0, 1/7, 1/3)", "equivalent_wavevectors": 4, "frequency_cm-1": 39, "speed_km_per_s": 3.0, "lifetime_ps": 16, "percent_of_heat": 2.6}], "heat_capacity_weighted_anharmonic_linewidth_percent_of_frequency": 1.6, "cubic_forces_at_classical_thermal_displacements_percent_of_harmonic": 14, "four_phonon_percent_of_heat_carrying_phonons_scattering": 5, "tunnelling_percent_of_conductivity": 9}, "ground_state": {"method": "r²SCAN", "program": "our DFT code", "energy_above_hull_meV_per_atom": 0, "magnetic_order_without_4f_moments": "none"}, "notes_on_the_results": {"notes": ["The conductivity would be 5% higher without four-phonon scattering, and unchanged in the relaxation-time approximation.", "Our own correction for the longest sound waves, which phono3py's mesh samples poorly, gives 13% of the conductivity.", "The grains' walls are taken to scatter every phonon. The conductivity in grains includes 0.26 W/(m K) of tunnelling, which was calculated again with the walls' scattering added to the modes' widths. The values by axis within one grain include tunnelling.", "Tunnelling isn't calculated again for the mean values without four-phonon scattering and with one isotope of each element, but is held at 0.26 W/(m K).", "By the fitted force constants, the lowest optical mode at Γ is 45 cm⁻¹, with 83% of its kinetic energy on Sm (82% on Sm1); and the lowest mode of the waves that double the cell, at q = (0, 0, 1/2), is 42 cm⁻¹, moving the atoms mostly along b, with 68% of its kinetic energy on Sm (45% on Sm1 and 23% on Sm2), 16% on Se and 11% on O. A mode can be low because its atoms are heavy, so these shares needn't show which atom is held most loosely.", "A separate calculation of its harmonic spectrum, by frozen waves, found no imaginary mode at its own wavevectors."]}, "run_times": {"this_property": ["Drawing of randomly displaced supercells: 2 s on 4 vCPUs (AMD EPYC).", "Our DFT code, r²SCAN single point, 50 runs: from 11 s (96 atoms, 2 k-points) to 68 s (160 atoms, 6 k-points) on 16 vCPUs (AMD EPYC), summing to 22 min.", "Our DFT code, r²SCAN DFPT permittivity and Born charges with their ground state (32 atoms, 24 k-points, 192-point k-mesh for the field's response in a reduced basis): 4.7 min on 16 vCPUs (AMD EPYC).", "phono3py and FourPhonon, phonon Boltzmann transport with three-phonon scattering and randomly sampled four-phonon processes, after a fit of force constants to given forces (32 atoms, 147 three-phonon q-points): 5.8 min on 16 vCPUs (Intel Xeon).", "Together these used 8.6 vCPU-hours."]}}